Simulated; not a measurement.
{"title": "A matched pair for the selective deposition of HfO₂: HfCl₄, with Hacac as the inhibitor, on Cu(111) and on hydroxylated Si₃N₄", "precursor": "HfCl₄ [hafnium tetrachloride]", "inhibitor": "Hacac [acetylacetone (enol)]", "co-reactant": "H₂O [water]", "series": ["Selective deposition: HfCl₄ [hafnium tetrachloride], after each inhibitor, on two surfaces. The first is bare Cu(111), and the second is β-Si₃N₄(0001) with 6.0 OH and 6.0 NH per nm²", "Selective deposition: HfCl₄ [hafnium tetrachloride], after Hacac [acetylacetone (enol)], on two surfaces. The first is bare Cu(111), and the second is each member in turn"], "method": "Plane-wave PAW DFT, on periodic slabs. Learned potentials quenched any glass and proposed the poses and paths, and r²SCAN+rVV10 refined the lowest, so it gives the structures, bond lengths and charges. The other functionals' energies are single points on those structures, with hybrids only where the slab has a gap. A lower pose or path may exist, and only a few sorts of first reaction were searched. On a layer those were up to three sorts at what is left of the surface, and one attack on the inhibitor.", "known_errors": "Such calculations failed our test of whether they predict a measured selectivity. A kinetic rule, which we fixed beforehand, turned their energies into a call of growth on one surface, on the other, or with no selectivity. It was right for 22 of 50 published cases (44%), where always saying “no selectivity” is right for 25. Of the 25 selective cases it got 6 and had 3 backwards, and it called 9 of the other 25 selective. Where all the functionals agreed it was right for 19 of 38. On 24 further cases it got 11, as does that same guess. This tests the slabs, the energies and that rule together, and says nothing of any one energy's accuracy. The simpler comparisons of rates that are given here weren't tested themselves, and neither they nor the methods' agreement should be read as a forecast of whether or where a film grows. Each surface is one small, ideal patch, which is taken to stay as it is. A rate is that of the most reactive site that was found, however scarce, so a face with few such sites can seem as reactive as one with many. Steps, grain boundaries, dirt, later reactions, the precursor's decomposition in the gas and the growth of nuclei are left out, so a ratio of first steps' rates isn't a film's selectivity. This method's transition states missed our check against measurements: r²SCAN+rVV10 put 18 of 19, mostly of small molecules on silicon and metals, lower against the gas than experiments do, and was off by 0.38 eV on average (76% of their mean size, or 3.7 decades in a rate at 250 °C), and rev-vdW-DF2 by 0.30 eV (59%). A second check judged r²SCAN+rVV10's mean errors by pass marks that we fixed beforehand. Its measurements are mostly of small molecules, and its desorptions mostly of weakly bound ones, near 200 K. The 55 free-energy barriers to desorption from metals were 22% off, mostly too high, which passes, but is no better than guessing one value for all (rev-vdW-DF2 was 30% off, mostly too low, and misses). Without Au and Ag r²SCAN+rVV10's error is 32%, which would miss. The 31 on bare oxides and graphite were 18% off, which passes (rev-vdW-DF2 was 29% off, and misses). The 20 prefactors of desorption were 1.5 decades off, mostly too high, which only just passes, but is no better than guessing one value for all. The 16 free-energy barriers to a first reaction on metals were 26% off, mostly too low, which misses (rev-vdW-DF2 was 26% off, mostly too low, and misses). The 14 free-energy barriers to a layer's decomposition on metals were 51% off, mostly too high, which misses, and is no better than guessing one value for all (rev-vdW-DF2 was 50% off, and misses). The worst was four times too high, in a perfect layer that left its fragments no free site, and 3 more layers gave no value. The 10 chances that a precursor reacts at a collision were 4.2 decades off, too high in 8, which misses, and is no better than guessing one value for all (rev-vdW-DF2 was 4.0 decades off, too high in 8, and misses). About half of those references are our estimates from the dose that saturates a face, whereas the calculation is for its best site. The 12 chances that H₂ or CH₄ reacts at a collision with a metal were 1.6 decades off, too high in 12, which passes (rev-vdW-DF2 was 1.0 decades off, too high in 10, and passes). The 43 full layers' densities were 27% off, which misses. On metals the outcome was right for 42 of 43 molecules that react on heating, and 18 of 27 that leave whole, which misses. Another 5 of its slowest cases hadn't ended. No rate was checked for a precursor of Mo, Ru or Hf, on a native oxide, or for any precursor on a layer. The hydroxylated Si₃N₄ slab isn't in its lowest form. The values here count from the slab as it was prepared, unless they say otherwise.", "definitions": "Energies are electronic ones, in eV, with no zero-point term. A binding energy, a top and a reaction energy count from the surface and the molecule apart, and are negative where they lie lower. A reaction's top is its highest saddle, or what stands in for one, and its products may lie higher still. Its barrier is that top above the whole molecule's bound state, as it's given. No barrier was searched between that state and the gas or a path's start, so the desorption barrier is taken as the binding's size. A reaction's values are those of the site where its path was followed, and its product may lie lower at another. A table of the fastest reaction's rates takes each method's own fastest at each temperature. But on a layer each reaction's way in from the gas was followed too, and gives the top where it's the harder step. A layer's loss counts from the intact layer, with any co-reactant apart. It's that of one of the better-held molecules, so a weaker one may go sooner, and the last ones later. A method that has no value for it is given r²SCAN+rVV10's in the fates. Those and the uptakes are a freshly dosed layer's, before any co-reactant. A star marks what is bound to the surface, and ·H a molecule or ligand that has taken up a hydrogen.", "rates": {"about": "Rates are by transition-state theory, from each named method's energies on r²SCAN+rVV10's structures, with a value for each temperature. The spread is the range of the methods' logarithms. rev-vdW-DF2 and optB88-vdW are close kin, so their agreement shows little. Gases are ideal, with their translation, rigid rotation, symmetry number and spin. Calculated vibrations are r²SCAN+rVV10's harmonic ones, of the whole molecule and of the surface's light atoms that it engages. A small imaginary one counts as real, and any under 50 cm⁻¹ is raised to that. Vibrations from the clean face are r²SCAN+rVV10's harmonic ones for the same sort of state without the inhibitor, so they leave out any entropy that crowding takes. Estimated vibrations come from a rule of ours, which turns a gas's rigid motions into soft vibrations and is fitted to calculated ones, so their prefactors are only typical ones. On 919 calculated states, most of them outside that fit, it misses the free energy's thermal part by 12% on average (about 13-fold in a rate at 280 °C), and by far more with bulky ligands, so it's shifted to match a like calculated state where there is one. Every site is taken to cover 0.2 nm², to match the calculated one, to ignore its neighbours and to trap each molecule that strikes it while it's empty. Desorption follows from that by detailed balance. “At once” marks a constant over kT/h, about 10¹³ s⁻¹, where this theory fails and no spread is given. A reaction's rate is how fast an unreacted site is converted for good, if that were its only reaction. A product can fall back until its by-product leaves, or until a further step uses it up, which is assumed to take a second. Only the time that a site spends unreacted is counted, so a rate can exceed that step's. A layer's group that leaves as a molecule counts as lost only once it's in the gas. An H atom that splits off an arriving molecule on a metal is assumed not to return. The rate includes the wait for a molecule, so it can't exceed the collisions, and methods that all reach that limit may still differ on the barrier. Tunnelling, other conformers and a weakly bound molecule's free gliding are left out, so the spread isn't the whole error. These are single steps on an ideal face, and not rates of growth.", "celsius": [150, 250, 350], "pressures_Pa": {"precursor": 10, "inhibitor": 100, "co-reactant": 100}}, "surfaces": {"Cu(111)": {"is": "bare Cu(111)", "work_function_eV": {"r²SCAN+rVV10": 4.93}}, "hydroxylated Si₃N₄": {"is": "β-Si₃N₄(0001) with 6.0 OH and 6.0 NH per nm²", "note": "The crystal's own narrow channels run straight through the slab, to its held back. Its lowest empty level lies at its back.", "slab's_band_edges_from_the_vacuum_eV": {"r²SCAN+rVV10": {"highest_filled": -6.61, "lowest_empty": -1.92}, "HSE06-D3(BJ)": {"highest_filled": -7.25, "lowest_empty": -2.17}}}}, "precursor_on_the_clean_surfaces": {"Cu(111)": {"cell": "0.88 nm², 64 atoms before the gas, 4×4 k-points and 510 eV", "whole_molecule": {"held_by": "4 bonds between its Hf and the face's Cu and 3 bonds between its Cl and the face's Cu", "shortest_distances_Å": {"its Hf to the face's Cu": 2.51, "its Cl to the face's Cu": 2.43}, "its_most_stretched_bond": "Hf–Cl, by 8%", "bader_charge_of_the_bound_molecule_e": -0.3, "binding_energy_eV": {"r²SCAN+rVV10": -1.24, "rev-vdW-DF2": -0.72, "optB88-vdW": -0.78, "spread": "0.52 eV (42%)"}, "vibrations": "calculated", "desorption": {"log10_prefactor_per_second_at_250_C": 16.5, "log10_rate_constant_per_second": {"r²SCAN+rVV10": [3.0, 5.6, 7.4], "rev-vdW-DF2": [9.2, 10.6, 11.6], "optB88-vdW": [8.5, 10.1, 11.1], "spread": [6.2, 5.0, 4.2]}}}, "fastest_reaction_by_r²SCAN+rVV10_at_250_C": {"equation": "HfCl₄ → HfCl₃* + Cl*", "doubts": ["Some of these results are doubtful; see the notes after them."], "sort": "scission of its Hf–Cl bond", "lengths_at_its_top_Å": {"Hf–Cl, parting": 2.95}, "bader_charge_of_the_gas's_atoms_at_its_end_e": -0.21, "barrier_eV": {"r²SCAN+rVV10": 0.13, "rev-vdW-DF2": 0.08, "optB88-vdW": 0.08, "spread": "0.05 eV (38%)"}, "top_eV": {"r²SCAN+rVV10": -1.11, "rev-vdW-DF2": -0.64, "optB88-vdW": -0.7, "spread": "0.47 eV (42%)"}, "reaction_energy_eV": {"r²SCAN+rVV10": -1.19, "rev-vdW-DF2": -0.71, "optB88-vdW": -0.77, "spread": "0.48 eV (40%)"}, "vibrations": "calculated", "log10_prefactor_per_second_at_250_C": 12.8, "notes_on_the_results": {"doubts": ["By r²SCAN+rVV10 at 250 °C its product mostly falls back, so its rate rests on the assumed further step, and would be higher if that is quicker, as when its parts move apart on the metal or one of them desorbs."]}}, "log10_rate_of_the_fastest_reaction_per_site_per_second": {"r²SCAN+rVV10": [0.0, -1.4, -3.1], "rev-vdW-DF2": [-4.6, -6.1, -7.0], "optB88-vdW": [-3.9, -5.5, -6.5], "spread": [4.6, 4.7, 3.9]}}, "hydroxylated Si₃N₄": {"cell": "1.50 nm², 150 atoms before the gas, 1×1 k-points and 540 eV", "doubts": ["Some of these results are doubtful; see the notes after them."], "whole_molecule": {"held_by": "1 bond between its Hf and the face's O and 4 hydrogen bonds between its Cl and the face's H", "shortest_distances_Å": {"its Hf to the face's O": 1.94, "its Cl to the face's H": 2.16}, "its_most_stretched_bond": "Hf–Cl, by 8%", "bader_charge_of_the_bound_molecule_e": -0.16, "binding_energy_eV": {"r²SCAN+rVV10": -1.52, "rev-vdW-DF2": -1.25, "optB88-vdW": -1.51, "HSE06-D3(BJ)": -1.66, "ωB97M-V": -1.65, "spread": "0.41 eV (27%)"}, "vibrations": "calculated", "desorption": {"log10_prefactor_per_second_at_250_C": 17.3, "log10_rate_constant_per_second": {"r²SCAN+rVV10": [0.6, 3.8, 5.9], "rev-vdW-DF2": [3.7, 6.3, 8.0], "optB88-vdW": [0.6, 3.8, 6.0], "HSE06-D3(BJ)": [-1.1, 2.4, 4.8], "ωB97M-V": [-1.1, 2.4, 4.8], "spread": [4.8, 3.9, 3.2]}}}, "fastest_reaction_by_r²SCAN+rVV10_at_250_C": {"equation": "O–H* + HfCl₄ → O–HfCl₃* + HCl", "doubts": ["Some of these results are doubtful; see the notes after them."], "sort": "exchange of its Cl with the face's O–H", "lengths_at_its_top_Å": {"O–H, parting": 1.01, "H–Cl, forming": 1.93, "Hf–O, forming": 2.29}, "barrier_eV": {"r²SCAN+rVV10": 1.61, "rev-vdW-DF2": 1.55, "optB88-vdW": 1.58, "HSE06-D3(BJ)": 1.68, "ωB97M-V": 1.64, "spread": "0.13 eV (8%)"}, "top_eV": {"r²SCAN+rVV10": 0.1, "rev-vdW-DF2": 0.3, "optB88-vdW": 0.07, "HSE06-D3(BJ)": 0.02, "ωB97M-V": -0.01, "spread": "0.31 eV (310%)"}, "reaction_energy_with_the_by_product_in_the_gas_eV": {"r²SCAN+rVV10": 0.27, "rev-vdW-DF2": 0.43, "optB88-vdW": 0.24, "HSE06-D3(BJ)": 0.17, "ωB97M-V": 0.06, "spread": "0.37 eV (137%)"}, "the_same_with_the_product_settled_to_a_lower_form_which_the_rates_do_not_use_eV": {"r²SCAN+rVV10": -0.07, "rev-vdW-DF2": -0.03, "optB88-vdW": -0.2, "HSE06-D3(BJ)": -0.26, "ωB97M-V": -0.2, "spread": "0.23 eV"}, "desorption_barrier_of_the_by_product_eV": {"r²SCAN+rVV10": 0.41, "rev-vdW-DF2": 0.35, "optB88-vdW": 0.41, "HSE06-D3(BJ)": 0.4, "ωB97M-V": 0.39, "spread": "0.06 eV (15%)"}, "vibrations": "calculated", "log10_prefactor_per_second_at_250_C": 12.3, "notes_on_the_results": {"doubts": ["Another proposed path, which might be lower, came to nothing in DFT.", "A path with a saddle 0.22 eV lower was passed over, for its poorer product or its other stages."]}}, "log10_rate_of_the_fastest_reaction_per_site_per_second": {"r²SCAN+rVV10": [-6.3, -2.9, -2.2], "rev-vdW-DF2": [-5.7, -4.3, -3.8], "optB88-vdW": [-5.9, -2.6, -2.0], "HSE06-D3(BJ)": [-7.1, -3.4, -1.7], "ωB97M-V": [-6.6, -3.0, -1.3], "spread": [1.4, 1.7, 2.5]}, "other_reactions": [{"equation": "N–H* + HfCl₄ → N–HfCl₃* + HCl", "doubts": ["Some of these results are doubtful; see the notes after them."], "r²SCAN+rVV10": {"top_eV": 1.1, "reaction_energy_with_the_by_product_in_the_gas_eV": 0.58, "the_same_with_the_product_settled_to_a_lower_form_which_the_rates_do_not_use_eV": 0.41}, "notes_on_the_results": {"doubts": ["Another proposed path, which might be lower, came to nothing in DFT.", "A stretch of its way has no located saddle, and a higher one may lie there."]}}], "notes_on_the_results": {"doubts": ["One of the face's protons moved to, or well towards, another atom under the bound molecule. The binding includes that, and no barrier to it was searched for."]}}}, "inhibitor_on_the_clean_surfaces": {"Cu(111)": {"cell": "0.88 nm², 64 atoms before the gas, 4×4 k-points and 540 eV", "whole_molecule": {"held_by": "no bond or hydrogen bond, going by distances", "shortest_distances_Å": {"its O to the face's Cu": 2.33}, "bader_charge_of_the_bound_molecule_e": -0.06, "binding_energy_eV": {"r²SCAN+rVV10": -0.81, "rev-vdW-DF2": -0.54, "optB88-vdW": -0.69, "spread": "0.27 eV (33%)"}, "vibrations": "calculated", "desorption": {"log10_prefactor_per_second_at_250_C": 16.5, "log10_rate_constant_per_second": {"r²SCAN+rVV10": [7.9, 9.5, 10.6], "rev-vdW-DF2": [11.1, 12.2, 12.8], "optB88-vdW": [9.3, 10.7, 11.6], "spread": [3.2, 2.7, 2.2]}}}, "fastest_reaction_by_r²SCAN+rVV10_at_250_C": {"equation": "Hacac → acac* + H*, by O–H scission", "doubts": ["Some of these results are doubtful; see the notes after them."], "sort": "scission of its O–H bond", "lengths_at_its_top_Å": {"O–H, parting": 1.39}, "bader_charge_of_the_gas's_atoms_at_its_end_e": -1.04, "barrier_eV": {"r²SCAN+rVV10": 1.0, "rev-vdW-DF2": 1.08, "optB88-vdW": 1.11, "spread": "0.11 eV (11%)"}, "top_eV": {"r²SCAN+rVV10": 0.19, "rev-vdW-DF2": 0.54, "optB88-vdW": 0.42, "spread": "0.35 eV (184%)"}, "reaction_energy_eV": {"r²SCAN+rVV10": -1.01, "rev-vdW-DF2": -0.4, "optB88-vdW": -0.54, "spread": "0.61 eV (60%)"}, "vibrations": "calculated", "log10_prefactor_per_second_at_250_C": 12.7, "notes_on_the_results": {"doubts": ["By r²SCAN+rVV10 at 250 °C its H could return within a second, so its rate holds only if that H is carried off.", "Its reaction energy is that of a lower form of the product, to which no way was calculated."]}}, "log10_rate_of_the_fastest_reaction_per_site_per_second": {"r²SCAN+rVV10": [0.5, 0.6, 0.8], "rev-vdW-DF2": [-3.7, -2.8, -2.1], "optB88-vdW": [-2.2, -1.6, -1.1], "spread": [4.2, 3.4, 2.9]}, "other_reactions": [{"equation": "Hacac → C₅H₇O₂* + H*, by C–H scission", "r²SCAN+rVV10": {"top_eV": 0.07, "reaction_energy_eV": -0.78}}]}, "hydroxylated Si₃N₄": {"cell": "1.50 nm², 150 atoms before the gas, 1×1 k-points and 540 eV", "whole_molecule": {"held_by": "1 hydrogen bond between its O and the face's H", "shortest_distances_Å": {"its O to the face's H": 1.84}, "bader_charge_of_the_bound_molecule_e": 0.03, "binding_energy_eV": {"r²SCAN+rVV10": -0.8, "rev-vdW-DF2": -0.7, "optB88-vdW": -0.9, "HSE06-D3(BJ)": -0.78, "ωB97M-V": -0.85, "spread": "0.20 eV (25%)"}, "vibrations": "calculated", "desorption": {"log10_prefactor_per_second_at_250_C": 17.1, "log10_rate_constant_per_second": {"r²SCAN+rVV10": [9.0, 10.6, 11.6], "rev-vdW-DF2": [10.2, 11.6, 12.4], "optB88-vdW": [7.9, 9.7, 10.9], "HSE06-D3(BJ)": [9.3, 10.8, 11.8], "ωB97M-V": [8.4, 10.1, 11.2], "spread": [2.3, 1.9, 1.5]}}}, "fastest_reaction_by_r²SCAN+rVV10_at_250_C": {"equation": "OH* + Hacac → acac* + H₂O", "sort": "condensation of its O–H with the face's O–H group", "lengths_at_its_top_Å": {"O–H, parting": 1.79, "Si–O, parting": 1.81, "H–O, forming": 0.98, "Si–O, forming": 1.87}, "barrier_eV": {"r²SCAN+rVV10": 2.11, "rev-vdW-DF2": 2.07, "optB88-vdW": 2.11, "HSE06-D3(BJ)": 2.16, "ωB97M-V": 2.25, "spread": "0.18 eV (9%)"}, "top_eV": {"r²SCAN+rVV10": 1.31, "rev-vdW-DF2": 1.37, "optB88-vdW": 1.22, "HSE06-D3(BJ)": 1.38, "ωB97M-V": 1.4, "spread": "0.18 eV (14%)"}, "reaction_energy_with_the_by_product_in_the_gas_eV": {"r²SCAN+rVV10": 0.16, "rev-vdW-DF2": 0.22, "optB88-vdW": 0.03, "HSE06-D3(BJ)": 0.11, "ωB97M-V": -0.01, "spread": "0.23 eV (144%)"}, "desorption_barrier_of_the_by_product_eV": {"r²SCAN+rVV10": 0.48, "rev-vdW-DF2": 0.37, "optB88-vdW": 0.43, "HSE06-D3(BJ)": 0.38, "ωB97M-V": 0.45, "spread": "0.11 eV (23%)"}, "vibrations": "calculated", "log10_prefactor_per_second_at_250_C": 11.5}, "log10_rate_of_the_fastest_reaction_per_site_per_second": {"r²SCAN+rVV10": [-16.5, -13.5, -11.4], "rev-vdW-DF2": [-17.3, -14.1, -11.9], "optB88-vdW": [-15.5, -12.6, -10.7], "HSE06-D3(BJ)": [-17.4, -14.2, -12.0], "ωB97M-V": [-17.6, -14.3, -12.1], "spread": [2.1, 1.7, 1.4]}, "other_reactions": [{"equation": "Hacac → acac* + H*, by O–H scission, opening one of the face's Si–N bonds", "r²SCAN+rVV10": {"top_eV": 1.27, "reaction_energy_eV": 0.74}, "notes_on_the_results": {"doubts": ["At 250 °C its product mostly falls back."]}}]}}, "inhibitor_layers": {"Cu(111)": {"form": "a layer of C₅H₇O₂ from Hacac, held by O–Cu bonds (Hacac → C₅H₇O₂* + ½ H₂)", "molecules_in_the_cell": 4, "molecules_per_nm2": 2.7, "height_Å": 4.5, "bonds_to_the_face": {"O–Cu": {"for_each_molecule": 3.8, "mean_Å": 2.13}}, "share_of_the_face_hidden_from_above": 0.86, "widest_opening_from_above_Å": 1.4, "widest_opening_with_one_missing_Å": 4.9, "energy_of_adding_the_first_eV": {"r²SCAN+rVV10": -0.77, "rev-vdW-DF2": -0.24, "optB88-vdW": -0.4, "spread": "0.53 eV (69%)"}, "loss_by_H₂O": {"equation": "C₅H₇O₂* + H₂O → Hacac + OH*", "doubts": ["An estimate of a top's vibrations is raised by 0.13 eV at 500 K, which is the median excess of the calculated ones in like losses.", "Some of these results are doubtful; see the notes after them."], "top_eV": {"r²SCAN+rVV10": -0.08, "rev-vdW-DF2": -0.04, "optB88-vdW": -0.05, "spread": "0.04 eV"}, "reaction_energy_with_the_by_product_in_the_gas_eV": {"r²SCAN+rVV10": 0.63, "rev-vdW-DF2": 0.44, "optB88-vdW": 0.67, "spread": "0.23 eV (37%)"}, "vibrations": "calculated and estimated", "log10_rate_per_molecule_per_second": {"r²SCAN+rVV10": [-0.1, 1.2, 2.0], "rev-vdW-DF2": [1.9, 2.4, 2.6], "optB88-vdW": [-0.7, 0.8, 1.7], "spread": [2.6, 1.6, 0.9]}, "notes_on_the_results": {"doubts": ["A constrained structure stands in for its transition state, so its rate is rough.", "This is of H₂O's binding. The face has rearranged under the bound molecule, in that 2 of its Cu–O bonds parted. The binding includes that, and no barrier to it was searched for."]}}}, "hydroxylated Si₃N₄": {"no_layer": "No layer was built, since by r²SCAN+rVV10 the whole molecule leaves within a second even at 100 °C, and no reaction that was found would leave a lasting product within an hour at 1 kPa and up to 400 °C."}}, "precursor_on_a_full_layer": {"Cu(111)": {"cell": "1.48 nm², with 164 atoms in the slab and its layer, 2×2 k-points and a cutoff of 540 eV", "doubts": ["Some of these results are doubtful; see the notes after them."], "not_searched": ["No further reaction was searched, since in the learned potential the precursor reacts freely with the face itself."], "whole_molecule": {"held_by": "bonding of its Hf to an inhibitor's O, bonding of its Cl to the face's Cu and bonding of its Hf to the face's Cu", "shortest_distances_Å": {"its Cl to the face's Cu": 2.37, "its Hf to an inhibitor's O": 2.07}, "height_of_its_Hf_above_the_undisturbed_layer's_highest_heavy_atom_Å": -0.9, "bader_charge_of_the_bound_molecule_e": -0.14, "binding_energy_eV": {"r²SCAN+rVV10": -2.15, "rev-vdW-DF2": -1.73, "optB88-vdW": -1.86, "spread": "0.42 eV (20%)"}, "vibrations": "estimated", "desorption": {"log10_prefactor_per_second_at_250_C": 16.8, "log10_rate_constant_per_second": {"r²SCAN+rVV10": [-8.1, -3.3, -0.1], "rev-vdW-DF2": [-3.1, 0.7, 3.3], "optB88-vdW": [-4.5, -0.4, 2.3], "spread": [5.0, 4.0, 3.4]}}}, "fastest_reaction_by_r²SCAN+rVV10_at_250_C": {"equation": "HfCl₄ → HfCl₃* + Cl*", "doubts": ["Some of these results are doubtful; see the notes after them."], "sort": "scission of its Hf–Cl bond", "lengths_at_its_top_Å": {"Hf–Cl, parting": 3.21}, "barrier_eV": {"r²SCAN+rVV10": 0.17, "rev-vdW-DF2": 0.21, "optB88-vdW": 0.23, "spread": "0.06 eV (35%)"}, "top_eV": {"r²SCAN+rVV10": -1.98, "rev-vdW-DF2": -1.52, "optB88-vdW": -1.63, "spread": "0.46 eV (23%)"}, "vibrations": "from the clean face and estimated", "log10_prefactor_per_second_at_250_C": 13.1, "notes_on_the_results": {"doubts": ["The search moved inhibitors by up to 4.4 Å across the face, and the energies include that. No barrier to those moves was calculated, so the layer may block more than this shows."]}}, "log10_rate_of_the_fastest_reaction_per_site_per_second": {"r²SCAN+rVV10": [4.2, 4.1, 4.1], "rev-vdW-DF2": [4.2, 4.1, 4.0], "optB88-vdW": [4.2, 4.1, 4.0], "spread": [0.0, 0.0, 0.1]}, "notes_on_the_results": {"doubts": ["The search moved inhibitors by up to 4.3 Å across the face, and the energies include that. No barrier to those moves was calculated, so the layer may block more than this shows."]}}}, "precursor_on_a_layer_with_one_molecule_missing": {"Cu(111)": {"cell": "1.48 nm², with 150 atoms in the slab and its layer, 2×2 k-points and a cutoff of 540 eV", "doubts": ["Some of these results are doubtful; see the notes after them."], "not_searched": ["No further reaction was searched, since in the learned potential the precursor reacts freely with the face itself."], "whole_molecule": {"held_by": "bonding of its Hf to an inhibitor's O, bonding of its Cl to the face's Cu and bonding of its Hf to the face's Cu", "shortest_distances_Å": {"its Cl to the face's Cu": 2.37, "its Hf to an inhibitor's O": 2.08}, "height_of_its_Hf_above_the_undisturbed_layer's_highest_heavy_atom_Å": -0.8, "bader_charge_of_the_bound_molecule_e": -0.12, "binding_energy_eV": {"r²SCAN+rVV10": -2.3, "rev-vdW-DF2": -1.89, "optB88-vdW": -2.0, "spread": "0.41 eV (18%)"}, "vibrations": "estimated", "desorption": {"log10_prefactor_per_second_at_250_C": 16.8, "log10_rate_constant_per_second": {"r²SCAN+rVV10": [-9.8, -4.7, -1.3], "rev-vdW-DF2": [-5.0, -0.8, 2.0], "optB88-vdW": [-6.2, -1.8, 1.2], "spread": [4.8, 3.9, 3.3]}}}, "fastest_reaction_by_r²SCAN+rVV10_at_250_C": {"equation": "HfCl₄ → HfCl₃* + Cl*", "doubts": ["Some of these results are doubtful; see the notes after them."], "sort": "scission of its Hf–Cl bond", "lengths_at_its_top_Å": {"Hf–Cl, parting": 3.02}, "barrier_eV": {"r²SCAN+rVV10": 0.96, "rev-vdW-DF2": 1.06, "optB88-vdW": 1.0, "spread": "0.10 eV (10%)"}, "top_eV": {"r²SCAN+rVV10": -1.34, "rev-vdW-DF2": -0.83, "optB88-vdW": -1.0, "spread": "0.51 eV (38%)"}, "reaction_energy_eV": {"r²SCAN+rVV10": -1.47, "rev-vdW-DF2": -0.92, "optB88-vdW": -1.07, "spread": "0.55 eV (37%)"}, "vibrations": "from the clean face and estimated", "log10_prefactor_per_second_at_250_C": 13.1, "notes_on_the_results": {"doubts": ["By r²SCAN+rVV10 at 250 °C its product mostly falls back, so its rate rests on the assumed further step, and would be higher if that is quicker, as when its parts move apart on the metal or one of them desorbs."]}}, "log10_rate_of_the_fastest_reaction_per_site_per_second": {"r²SCAN+rVV10": [-9.5, -7.5, -6.2], "rev-vdW-DF2": [-11.2, -8.9, -7.4], "optB88-vdW": [-10.8, -8.5, -7.0], "spread": [1.7, 1.4, 1.2]}, "notes_on_the_results": {"doubts": ["The search moved inhibitors by up to 4.4 Å across the face, and the energies include that. No barrier to those moves was calculated, so the layer may block more than this shows."]}}}, "comparison": {"about": "These are calculated steps on ideal slabs, and no forecast of whether or where a film grows, even where the methods agree. A rule that we built on such steps called 22 of 50 published cases of selective deposition rightly (44%), where always saying “no selectivity” gets 25. What follows comes from the same states as the rates above. The precursor's uptake is how often an empty site gains it for at least a second. Where the bound molecule stays that long, every collision is assumed to count, less any that a calculated saddle before that state turns back. Otherwise it's the collisions times the chance of its likeliest reaction that leaves its central atom there. It has a range where a product can fall back or carry that atom off, or where the whole molecule, if it ignored its neighbours, would fill most sites but leaves within a second, as the further step that uses that state up takes a second or no time. Where r²SCAN+rVV10 has a by-product leave within that second, its calculated exit is the further step, and gives no range. By our own criterion the inhibitor stays where a lone molecule takes the layer's form within 100 s at 100 Pa, and then can't return to the gas within a second. A form that loses an H to a metal, or an acidic one to a bare metallic nitride's N or a metal's adsorbed O (whose hop to the metal is assumed), stays instead unless it's over 0.2 eV uphill in free energy, with that H adsorbed or gone as H₂ at 0.1 Pa, and always where we lack the H's energy. The layer is then taken to be complete, unless heat removes one of its molecules, or takes one over the top of a scission on a metal (other than a β hydrogen's), within a second, which may only thin it, and the precursor then has no rate. Nor has it where a form that wouldn't last crosses such a top, or loses one of two fragments other than H, sooner than it returns to the gas. Otherwise, where no form stays the surface is taken to be clean, though a few molecules may still break there, and where only another form does, whose layer wasn't calculated, the precursor has no rate. A layer is full by our own cut-off on what a further molecule gains, and a missing molecule's site is as it was before the inhibitor came. Further bonds, cross-links and reactions of a molecule's leftover ligands are left out, and only a few sorts of loss were searched. A form that has given off a by-product is assumed not to return, though on a hydroxylated oxide it might, by taking a neighbouring OH's proton.", "the_inhibitor's_fate": {"Cu(111)": {"note": "These leave out its decomposition, which has no calculated rate.", "r²SCAN+rVV10": ["stays unless it decomposes", "stays unless it decomposes", "stays unless it decomposes"], "rev-vdW-DF2": ["doesn't stay", "doesn't stay", "doesn't stay"], "optB88-vdW": ["reacts too slowly to stay", "stays only if its by-product can't return", "doesn't stay"]}, "hydroxylated Si₃N₄": {"r²SCAN+rVV10": ["reacts too slowly to stay", "reacts too slowly to stay", "reacts too slowly to stay"], "rev-vdW-DF2": ["reacts too slowly to stay", "reacts too slowly to stay", "reacts too slowly to stay"], "optB88-vdW": ["reacts too slowly to stay", "reacts too slowly to stay", "reacts too slowly to stay"], "HSE06-D3(BJ)": ["reacts too slowly to stay", "reacts too slowly to stay", "reacts too slowly to stay"], "ωB97M-V": ["reacts too slowly to stay", "reacts too slowly to stay", "reacts too slowly to stay"]}}, "log10_of_the_precursor's_uptake_on_Cu(111)_over_that_on_hydroxylated Si₃N₄": {"without the inhibitor": {"r²SCAN+rVV10": ["-3.0 to 6.8", "-5.5 to 6.5", "-0.9 to 6.2"], "rev-vdW-DF2": ["-8.8 to 9.2", "-1.8 to 8.4", "-3.3 to 7.7"], "optB88-vdW": ["-8.1 to 6.5", "-9.6 to 6.2", "-4.6 to 6.0"], "spread": [5.8, 7.8, 3.7]}}, "at_250_C": {"the inhibitor": "By r²SCAN+rVV10, on Cu(111) the inhibitor stays unless it decomposes, and on hydroxylated Si₃N₄ it reacts too slowly to stay. On Cu(111) the layer's form lasts only if the H that it loses is carried off. On Cu(111) H₂O removes a better-held molecule of the layer in very roughly 10^-1 s (C₅H₇O₂* + H₂O → Hacac + OH*, +0.6 eV). What that leaves can differ from the calculated gap. On Cu(111) no rate is given for the layer's loss by heat. By rev-vdW-DF2, on Cu(111) it doesn't stay.", "without the inhibitor": "By r²SCAN+rVV10, on Cu(111) the precursor is taken up by reacting (HfCl₄ → HfCl₃* + Cl*), at about 10^-1 s⁻¹, or at about 10^4 s⁻¹ if that product, which can fall back, is used up at once. On hydroxylated Si₃N₄ the precursor is taken up by reacting (O–H* + HfCl₄ → O–HfCl₃* + HCl), at about 10^-2 s⁻¹, or at about 10^4 s⁻¹ if the whole molecule, which fills most sites but leaves within a second, is used up at once. On hydroxylated Si₃N₄ that reaction may have an easier way than the one that is given, so the rate may be too low. Its calculated uptake is left undecided between the two by all 3 methods."}}, "run_times": {"about": "Measured hours of all the calculations that this pair draws on, most of which other records share. A card is a GPU.", "programs": ["dft", "dft", "PET-MAD-S 1.6.0", "dft-python", "simple-dftd3 1.7"], "r²SCAN+rVV10": {"core_hours": 1040.8}, "rev-vdW-DF2": {"core_hours": 115.09}, "optB88-vdW": {"core_hours": 104.99}, "HSE06-D3(BJ)": {"core_hours": 1.44, "card_hours": 0.09}, "ωB97M-V": {"core_hours": 5.62, "card_hours": 0.21}, "searches, and other runs": {"core_hours": 485.67, "card_hours": 0.22}}}